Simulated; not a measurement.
{"formula": "ZrTaNb", "space_group": "Imma", "property": "electric field gradients and quadrupole couplings", "method": {"name": "r²SCAN", "program": "dft", "known_error": "In our tests on 74 crystals, 83 quadrupole couplings of various elements lay typically 10% from the measured ones, and within 25% four times in five, though small ones can be far off."}, "notes": ["The gradients are for atoms at rest. Vzz is the tensor's principal value of largest size. A coupling is the size of eQVzz/h, for the isotope's tabulated quadrupole moment Q (Stone, IAEA, INDC(NDS)-0833, 2021).", "Spin–orbit coupling is left out, which can move the gradients at and beside Ta. In our tests it moved some heavy elements' by next to nothing, and Bi's in Bi₂Se₃ by over half."], "caution": "Some of these results are doubtful; see the notes after them.", "structure": {"cell": {"a": 5.371, "b": 5.695, "c": 7.913}, "sites": [["Zr", "4e", 0, 0.25, 0.6255], ["Ta", "4a", 0, 0, 0], ["Nb", "4c", 0.25, 0.25, 0.25]], "relaxed_in": "r²SCAN", "starting_structure": "a calculated one from the Alexandria database"}, "values": {"sites": {"Zr": {"Vzz_1e21_V_per_m2": 1.56, "asymmetry": 0.15, "isotope": "91Zr", "quadrupole_coupling_size_MHz": 6.65, "highest_NQR_line_MHz": 1.99}, "Ta": {"Vzz_1e21_V_per_m2": -13.5, "asymmetry": 0.01, "isotope": "181Ta", "quadrupole_coupling_size_MHz": 1038, "highest_NQR_line_MHz": 222}, "Nb": {"Vzz_1e21_V_per_m2": 10.6, "asymmetry": 0.27, "Vzz_axis": "towards a neighbouring Nb", "isotope": "93Nb", "quadrupole_coupling_size_MHz": 82.1, "highest_NQR_line_MHz": 13.6}}}, "ground_state": {"method": "r²SCAN", "program": "dft", "energy_above_hull_meV_per_atom": 70, "magnetic_order": "none"}, "notes_on_the_results": {"notes": ["By Löwdin's projections, Nb's d orbitals hold 4.55 electrons, and dxy + dx²−y² − (dxz + dyz)/2 − dz² is −0.06, with z along the axis of Vzz. These counts move charge from anions to cations, so they compare only between sites with like neighbours, and to about 0.03 electron. A positive imbalance makes Vzz more positive, but uneven p orbitals, which aren't counted, often outweigh it.", "At Zr and Ta, a coarser mesh of k-points may change the gradient by up to a quarter, or by 0.04 × 10²¹ V/m² where it is small."]}, "run_times": {"this_property": ["r²SCAN single point with electric field gradients (6 atoms, 15×15×15 k-mesh): 9 s on 16 vCPUs (AMD EPYC).", "r²SCAN single point with electric field gradients (6 atoms, 1,536 k-points): 38 s on 4 vCPUs (Intel Xeon).", "r²SCAN single point (6 atoms, 9×9×9 k-mesh): 29 s on 4 vCPUs (Intel Xeon).", "Together these used 6.9 vCPU-minutes."]}}